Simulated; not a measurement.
{"formula": "EuCm3(PO4)4", "space_group": "Cm", "property": "magnetic ordering temperature, exchange couplings and magnons", "method": {"name": "r²SCAN+U (U = 5.4 eV on Eu) linear response, with a classical Monte Carlo", "program": "The DFT code and UppASD 6.0.2", "known_error": "Our tests had too few crystals with such spins to give its error."}, "notes": ["These values belong to the calculated collinear order, which may well not be the real one, and another order would have others.", "The spins are turned slightly, with all the electrons free to relax, and the energy is mapped on E = −Σ J e·e over pairs of unit vectors, so a positive J favours parallel spins.", "The response is on a k-mesh of 63 points, with 252 empty bands and a smearing of 0.05 eV.", "The Curie–Weiss temperature is much rougher than an ordering temperature, and can have the wrong sign where couplings compete.", "The model leaves out the spins' dipolar energy, which matters where they order at a few kelvin.", "With a U the couplings and magnons may still be too strong. Classical spins order too low, which can hide that in the temperature.", "An element's sites are numbered as they come in the structure.", "The remaining notes are on the crystal's structure and ground state.", "Nearly all the compounds of Cm from which the hull is built are copies of like elements' compounds, so a missing competing phase is likelier than usual.", "r²SCAN puts Eu's filled 4f levels too high, which narrows the gap of a compound of divalent Eu or closes it, and its volume can be 5% too small. It also binds trivalent Eu too weakly, by about 0.6 eV for each Eu atom beyond its usual error, in our test against measurement.", "Beside the open 4f shell of trivalent Ce, Eu or Yb, the gap in r²SCAN usually opens at the 4f levels, and was 4 to 8 times too narrow in our tests on five oxides.", "r²SCAN can choose the wrong magnetic order, or give one to a crystal that really has none."], "caution": "Some of these results are doubtful; see the notes after them.", "values": {"curie_temperature_K": null}, "structure": {"cell": {"a": 9.389, "b": 7.06, "c": 9.39, "beta": 97.51}, "sites": [["Eu", "2a", -0.0002, 0, -0.0003], ["Cm", "2a", 0.1253, 0, 0.6247], ["Cm", "2a", 0.4999, 0, 0.4994], ["Cm", "2a", 0.625, 0, 0.1236], ["P", "2a", 0.2493, 0, 0.2483], ["P", "2a", 0.3741, 0, 0.8754], ["P", "2a", 0.751, 0, 0.7503], ["P", "2a", 0.875, 0, 0.3739], ["O", "2a", 0.2112, 0, 0.884], ["O", "2a", 0.24, 0, 0.4113], ["O", "2a", 0.3841, 0, 0.7124], ["O", "2a", 0.4123, 0, 0.2397], ["O", "2a", 0.712, 0, 0.3826], ["O", "2a", 0.741, 0, 0.9127], ["O", "2a", 0.8851, 0, 0.2113], ["O", "2a", 0.9144, 0, 0.7428], ["O", "4b", 0.1746, 0.3281, 0.6727], ["O", "4b", 0.1724, 0.1719, 0.1715], ["O", "4b", 0.4514, 0.328, 0.4514], ["O", "4b", 0.4511, 0.1724, 0.952]], "relaxed_in": "r²SCAN", "starting_structure": "a guess, made by putting other elements into another crystal's structure, with its cell estimated from like compounds, by learned potentials and a fit to DFT's volumes"}, "ground_state": {"method": "r²SCAN", "program": "dft", "energy_above_hull_meV_per_atom": 9, "magnetic_order": "ferrimagnetic", "kind_of_order_is_decided_in_this_method": false}, "notes_on_the_results": {"notes": ["None of the figures below is given as a value, since its Eu has the moment of the trivalent ion, whose real orbital moment cancels its spin, so that the real crystal may lack the model's spins on Eu.", "Because of the f moments of Cm, none of the figures below is given as a value.", "In this calculation it is an insulator. Its spins are Eu 6.00, Cm1 6.99, Cm2 6.99 and Cm3 6.99 μB, with what they induce around them. Spin–orbit coupling is left out, and the functional describes the f moments of Cm badly, so what follows may be far from the truth.", "The chief couplings in meV, each with the first atom's number of such neighbours and how their spins lie: Eu–Cm3 −0.55 (1 at 3.85 Å, parallel), +0.06 (2 at 3.85 Å, parallel); Cm1–Cm2 −2.74 (3 at 3.85 Å, opposed); Eu–Cm1 −0.48 (1 at 3.86 Å, parallel); Cm2–Cm3 −3.00 (1 at 3.86 Å, opposed), −0.11 (3 at 5.83 Å, opposed).", "All of one atom's couplings add up to: Eu −0.86, Cm1 +7.76, Cm2 +11.5, Cm3 +2.85 meV. In such a sum each counts as positive where it favours this order. The model fades them out between 7 and 14 Å, and each sum is of the faded ones, though the chief couplings are given whole. In the model, parallel spins lie 5.8 meV per spin above this order, with the structure held.", "Cooled in UppASD, the model ends in another collinear order, 0.43 meV per spin below this order. That gain is 13.8% of the cooled state's energy. In that state the Eu–Cm3 pairs at 3.85 Å that are parallel in this order have a mean cosine of −1.00, and the Eu–Cm1 pairs at 3.86 Å that are parallel in this order have a mean cosine of −1.00.", "In a classical Monte Carlo (UppASD) the cooled state orders at 15 K, against 34 K in mean field. That state isn't the collinear order that was calculated. Couplings from small turns may not hold so far from the calculated order, so they suggest only that turning some spins would lower it. The Curie–Weiss temperature is −26 K for these classical spins. In a ferrimagnet the Curie–Weiss temperature describes only the susceptibility far above the transition, and says little about the transition itself.", "In our tests this response put near neighbours' couplings up to about 4 meV too far in favour of the order that it started from. With couplings as weak as these, that can decide whether the order is stable, and raise its temperature and its magnons' energies and speeds.", "With the same couplings, quantum spins that all had one S would have mean-field and Curie–Weiss temperatures (S + 1)/S times as large as these classical ones. But the model's moments differ in size, and if the real spins do too, no such factor holds.", "The remaining notes are on the crystal's structure and ground state.", "Its Eu has a moment of about 6 μB, which marks it as trivalent, or nearly so. The real trivalent ion has no moment in its ground state, since its orbital moment, which is left out here, cancels its spin. r²SCAN also puts its one empty majority-spin 4f level at or just above the Fermi level, which closes any real gap or makes it far too narrow.", "The magnetic order is undecided, since the lowest states are too close to rank with confidence."]}, "run_times": {"this_property": ["r²SCAN+U single point (24 atoms, 48 k-points, spin-polarised, light settings): 72 s on 16 vCPUs (Intel Xeon).", "r²SCAN+U single point with exchange couplings (24 atoms, 63 k-points, spin-polarised): 8.1 min on 16 vCPUs (Intel Xeon).", "UppASD, classical Heisenberg Monte Carlo temperature scan with the model's ground state (4 spins and 272 couplings per cell, supercells of some thousands of spins): 25 s on 16 vCPUs (AMD EPYC).", "Together these used 2.6 vCPU-hours."]}}